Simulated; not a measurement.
{"formula": "Ag4ClF3", "space_group": "Pmmn", "property": "Bader charges", "method": {"name": "r²SCAN, with Bader's analysis of the density", "program": "our DFT code", "known_error": "In our tests on over 100 crystals, our DFT code's and VASP's mean charges of an element differed by 0.01 e in the median, and by about 0.3 e at most, in perchlorates, where our DFT code's match a calculation with all the electrons."}, "notes": ["A Bader charge is not an oxidation state: in a salt it's usually smaller, and in an alloy it also counts how the atoms share the space.", "Our own script averages the atoms' charges, and gives any maximum of the density on a bond between two like atoms of a non-metal or metalloid to those atoms.", "The remaining notes are on the crystal's structure and ground state.", "r²SCAN puts Cu's and Ag's filled d levels too high, so such a compound's gap is typically 1 to 2 eV too narrow, and can close."], "structure": {"origin_choice": 2, "cell": {"a": 5.092, "b": 9.93, "c": 5.118}, "sites": [["Ag", "2a", 0.25, 0.25, 0.1848], ["Ag", "2b", 0.25, 0.75, 0.2943], ["Ag", "4e", 0.25, 0.5178, 0.7367], ["Cl", "2a", 0.25, 0.25, 0.6859], ["F", "2b", 0.25, 0.75, 0.806], ["F", "4e", 0.25, -0.0002, 0.236]], "relaxed_in": "r²SCAN", "starting_structure": "a calculated one from the Alexandria database"}, "values": {"mean_charges_e": {"Ag": 0.71, "Cl": -0.55, "F": -0.77}, "mean_basin_volumes_Å3": {"Ag": 18.1, "Cl": 19.8, "F": 12.5}}, "ground_state": {"method": "r²SCAN", "program": "our DFT code", "energy_above_hull_meV_per_atom": 17, "magnetic_order": "none"}, "run_times": {"this_property": ["Our DFT code, r²SCAN single point with Bader charges (16 atoms, 144 k-points): 42 s on 4 vCPUs (Intel Xeon)."]}}